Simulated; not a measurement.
{"formula": "SrIrF6", "space_group": "R-3", "property": "phonon spectrum", "method": {"name": "harmonic phonons by finite displacements in r²SCAN", "program": "Our DFT code for the forces and phonopy 4.13 for the interpolation, with our own scripts for the force constants and sums", "known_error": "In our tests of r²SCAN, 11 of 136 crystals with a measured structure had an imaginary mode, and in 7 crystals whose lowest mode was at 20i to 73i cm⁻¹, VASP's lay within 9 cm⁻¹ of it."}, "notes": ["The force constants are from frozen waves at 4 distinct wavevectors, on a superlattice that is at least 10 Å across.", "The LO–TO splitting is from Born charges and ε∞ found by perturbation theory in our DFT code with PBEsol+U, on the crystal as relaxed in PBEsol+U, with a U of 2.5 eV on Ir, so the longitudinal modes and the highest frequency are less sure than the rest.", "The optical frequencies at Γ are without the shift of the longitudinal modes.", "The zone's boundary is listed only where a wave doubles the cell.", "The dispersion's lines are in the reciprocal axes of the conventional cell, and run from Γ up to the wave that doubles the primitive cell. A point with * is interpolated, which is least sure for the lowest branches, and can make a real mode imaginary. At ζ = 0 the longitudinal modes have their shift for that direction.", "A negative frequency is an imaginary one.", "Wavevectors q are in the reciprocal axes of the conventional cell.", "The values leave out spin–orbit coupling.", "The remaining notes are on the crystal's structure and ground state.", "With spin–orbit coupling a gap in r²SCAN is usually too narrow, so it needn't be nearer the real one than the gap without.", "The magnetic orders were compared without spin–orbit coupling, which is strong on Ir, and can change which is lowest.", "r²SCAN can choose the wrong magnetic order, or give one to a crystal that really has none."], "caution": "Some of these results are doubtful; see the notes after them.", "structure": {"cell": {"a": 5.365, "c": 15.367}, "sites": [["Sr", "3a", 0, 0, 0], ["Ir", "3b", 0, 0, 0.5], ["F", "18f", 0.0526, 0.3659, 0.2417]], "relaxed_in": "r²SCAN", "starting_structure": "a calculated one, made by putting other elements into a structure from the Materials Project or the Crystallography Open Database and relaxing it with the learned potential PET-OMat"}, "values": {"has_imaginary_modes": true, "most_imaginary_frequency_cm-1": -30, "most_imaginary_at": "q = (1/2, 0, 1/2)", "highest_frequency_cm-1": 633, "optical_frequencies_at_gamma_cm-1": [93, 93, 123, 123, 133, 157, 193, 193, 206, 206, 218, 238, 281, 293, 293, 372, 372, 542, 542, 554, 622], "highest_longitudinal_frequency_at_gamma_cm-1": 633, "frequencies_at_zone_boundary_cm-1": {"q = (1/2, 0, 1/2)": [-30, 12, 46, 70, 76, 80, 109, 126, 176, 193, 210, 212, 217, 218, 245, 270, 291, 301, 336, 399, 555, 555, 606, 617], "q = (0, 1/2, 1)": [13, 32, 39, 59, 78, 128, 131, 133, 133, 195, 199, 202, 212, 223, 248, 277, 294, 299, 370, 436, 552, 553, 574, 616], "q = (0, 0, 3/2)": [19, 19, 52, 67, 67, 88, 104, 104, 167, 199, 199, 202, 202, 245, 256, 285, 291, 291, 335, 335, 552, 552, 614, 630]}, "dispersion_cm-1": {"(ζ, 0, 0)": {"ζ = 0": [0, 0, 0, 93, 93, 123, 133, 153, 157, 193, 193, 206, 206, 218, 238, 281, 293, 307, 372, 372, 542, 554, 618, 622], "ζ = 3/8*": [-20, 33, 40, 68, 78, 93, 122, 127, 177, 193, 204, 212, 215, 220, 245, 273, 293, 297, 354, 390, 552, 558, 606, 617], "ζ = 1/2*": [-23, 30, 36, 66, 80, 84, 118, 124, 173, 195, 208, 212, 215, 222, 245, 272, 291, 295, 359, 392, 554, 558, 598, 617], "ζ = 3/4*": [-8, 27, 40, 65, 76, 85, 113, 131, 163, 192, 203, 209, 218, 231, 244, 278, 292, 295, 361, 370, 544, 562, 607, 617], "ζ = 9/8*": [20, 33, 40, 66, 75, 92, 113, 121, 167, 192, 198, 205, 213, 239, 245, 284, 291, 293, 347, 359, 547, 553, 616, 622], "ζ = 3/2": [13, 32, 39, 59, 78, 128, 131, 133, 133, 195, 199, 202, 212, 223, 248, 277, 294, 299, 370, 436, 552, 553, 574, 616]}, "(ζ, ζ, 0)": {"ζ = 0": [0, 0, 0, 93, 93, 123, 133, 153, 157, 193, 193, 206, 206, 218, 238, 281, 293, 307, 372, 372, 542, 554, 618, 622], "ζ = 1/6*": [-14, 28, 43, 68, 81, 103, 127, 128, 177, 194, 197, 212, 217, 218, 243, 274, 294, 300, 358, 381, 552, 556, 610, 618], "ζ = 1/4*": [-21, 28, 32, 74, 76, 86, 121, 129, 175, 197, 199, 210, 218, 224, 247, 272, 293, 295, 354, 394, 556, 560, 598, 617], "ζ = 1/3*": [-26, 26, 28, 77, 80, 85, 121, 130, 167, 197, 204, 206, 215, 228, 248, 272, 292, 293, 359, 412, 554, 565, 581, 617], "ζ = 1/2": [13, 32, 39, 59, 78, 128, 131, 133, 133, 195, 199, 202, 212, 223, 248, 277, 294, 299, 370, 436, 552, 553, 574, 616]}, "(0, 0, ζ)": {"ζ = 0": [0, 0, 0, 93, 93, 123, 123, 157, 161, 193, 193, 206, 206, 218, 240, 293, 293, 300, 372, 372, 542, 542, 622, 633], "ζ = 3/8*": [13, 13, 20, 86, 86, 123, 123, 136, 172, 192, 192, 207, 207, 223, 241, 293, 293, 299, 366, 366, 544, 544, 621, 632], "ζ = 3/4*": [25, 25, 38, 73, 73, 112, 120, 120, 174, 192, 192, 207, 207, 235, 243, 292, 292, 295, 353, 353, 547, 547, 618, 631], "ζ = 9/8*": [26, 26, 50, 65, 65, 94, 111, 111, 169, 195, 195, 205, 205, 244, 249, 289, 291, 291, 340, 340, 550, 550, 615, 630], "ζ = 3/2": [19, 19, 52, 67, 67, 88, 104, 104, 167, 199, 199, 202, 202, 245, 256, 285, 291, 291, 335, 335, 552, 552, 614, 630]}}, "density_of_states": {"bin_width_cm-1": 40, "percent_of_modes": [9, 8, 7, 8, 9, 15, 8, 9, 2, 5, 1, 0, 0, 7, 4, 6], "percent_imaginary": 2.1}, "mean_frequency_cm-1": null, "zero_point_energy_meV_per_atom": null, "vibrational_entropy_J_per_K_mol_atoms": null, "isochoric_heat_capacity_J_per_K_mol_atoms": null}, "ground_state": {"method": "r²SCAN", "program": "our DFT code", "energy_above_hull_meV_per_atom": 34, "magnetic_order": "ferromagnetic", "kind_of_order_is_decided_in_this_method": false}, "notes_on_the_results": {"notes": ["There are imaginary modes at 1 of the 4 wavevectors that were calculated. The lowest calculated mode is 30i cm⁻¹ at q = (1/2, 0, 1/2). It has 69% of its kinetic energy on F and 31% on Sr. F moves furthest. So the crystal would distort at 0 K, unless zero-point motion prevents it. Heat can make such a structure stable, which harmonic phonons can't show.", "The sums over the modes don't count as values, since they need every mode to be real. With every imaginary mode, which is 2.1% of all, taken as a real one of the same size, the sums over the zone give a mean frequency of 249 cm⁻¹, a zero-point energy of 46.2 meV per atom, and at 298 K an entropy of 31.4 and a heat capacity of 21.4 J/(K·mol of atoms). The lowest gap in the spectrum runs from 52 to 59 cm⁻¹.", "The forces are those of its calculated ferromagnetic order at 0 K.", "The remaining notes are on the crystal's structure and ground state.", "The crystal lies 34 meV per atom above another structure of this formula, one built by analogy with a form of BaIrF₆, in space group P-1.", "The magnetic order is undecided, since the lowest states are too close to rank with confidence.", "The gap depends on the order: in r²SCAN and on the same k-points, another state, with opposed spins and no net moment, has a gap that is 0.09 eV wider.", "Without a U, the gap in r²SCAN of a compound with moments on an open d shell can be several times too narrow.", "Spin–orbit coupling takes the ground state's largest spin moment from 0.52 to 0.33 μB."]}, "run_times": {"this_property": ["Our DFT code, r²SCAN single point, 43 runs (spin-polarised): from 12 s (8 atoms, 8×8×8 k-mesh) to 1.7 min (16 atoms, 256 k-points) on 16 vCPUs (AMD EPYC), summing to 40 min.", "Our DFT code, PBEsol+U single point, 6 runs (8 atoms, spin-polarised): from 6 s (81 k-points) to 15 s (400 k-points) on 4 vCPUs (AMD EPYC), summing to 53 s.", "Our DFT code, PBEsol+U search for the lowest filling of the orbitals, 2 runs (8 atoms, 25 k-points, spin-polarised, light settings): 3 to 13 s each on 4 vCPUs (AMD EPYC).", "Our DFT code, PBEsol+U relaxation (8 atoms, 196 k-points, spin-polarised, 18 steps): 22 s on 16 vCPUs (AMD EPYC).", "Our DFT code, PBEsol+U single point with band energies (8 atoms, 320 k-points, bands at 173 k-points, spin-polarised): 10 s on 16 vCPUs (AMD EPYC).", "Our DFT code, PBEsol+U single point with band energies (8 atoms, 320 k-points, bands at 6 k-points, spin-polarised): 12 s on 4 vCPUs (AMD EPYC).", "Our DFT code, PBEsol+U DFPT permittivity and Born charges with their ground state (8 atoms, 196 k-points, further k-points of its own for the field's response, spin-polarised): 25 s on 16 vCPUs (AMD EPYC).", "phonopy, phonon spectrum and thermal properties from given force constants (8 atoms): 4 s on 4 vCPUs (AMD EPYC).", "phonopy, phonon density of states from given force constants (8 atoms): 2 s on 4 vCPUs (AMD EPYC).", "phonopy, phonon dispersion from given force constants (8 atoms): 2 s on 4 vCPUs (AMD EPYC).", "Together these used 11 vCPU-hours."]}}